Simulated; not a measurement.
{"formula": "SiH", "space_group": "P-3m1", "property": "infrared spectrum", "method": {"name": "r²SCAN+rVV10, from the harmonic vibrations at Γ and the Born charges, with the response to a field in r²SCAN", "program": "dft", "known_error": "In our tests of r²SCAN on 200 measured infrared and Raman lines of 41 crystals, half of the frequencies were within 1.6% and nine in ten within 7%, soft ones worst, but no intensity was compared with a measurement."}, "notes": ["By symmetry, the optical modes are 2A1g + 2Eg, seen in Raman spectra alone; and A2u + Eu, seen in infrared spectra alone.", "Only a few kinds of bond are examined in naming a mode's motion, so it may also stretch others.", "The lines are at their harmonic, transverse frequencies. Stability away from Γ wasn't calculated. Intensities are areas, averaged over directions and for a mole of the formula as it's written. A relative one has the largest as 100, and is null where symmetry forbids the line. Brackets give the direction of the field that is absorbed. Only the main shares of the kinetic energy are given.", "The remaining notes are on the crystal's structure and ground state.", "The gap in r²SCAN+rVV10 is typically 20 to 30% too narrow, by our tests."], "values": {"infrared_active_lines": 2, "strongest_line_cm-1": 509, "its_intensity_km_per_mol": 270, "total_intensity_km_per_mol": 410, "highest_polar_longitudinal_frequency_cm-1": 2185, "lines": [{"frequency_cm-1": 395, "symmetry": "A1g", "relative_intensity": null, "raman_active": true, "kinetic_energy": "Si 97%", "motion": "shifts SiH groups"}, {"frequency_cm-1": 507, "symmetry": "Eg", "relative_intensity": null, "raman_active": true, "kinetic_energy": "Si 92%", "motion": "shifts SiH groups"}, {"frequency_cm-1": 509, "symmetry": "Eu (⊥ c)", "relative_intensity": 100, "raman_active": false, "kinetic_energy": "H 97%", "motion": "turns SiH groups"}, {"frequency_cm-1": 747, "symmetry": "Eg", "relative_intensity": null, "raman_active": true, "kinetic_energy": "H 92%", "motion": "turns SiH groups"}, {"frequency_cm-1": 2170, "symmetry": "A2u (∥ c)", "relative_intensity": 52, "raman_active": false, "kinetic_energy": "H 97%", "motion": "stretches Si–H"}, {"frequency_cm-1": 2188, "symmetry": "A1g", "relative_intensity": null, "raman_active": true, "kinetic_energy": "H 97%", "motion": "stretches Si–H"}]}, "structure": {"cell": {"a": 3.869, "c": 4.992}, "sites": [["Si", "2d", "1/3", "2/3", 0.0717], ["H", "2d", "1/3", "2/3", 0.3706]], "relaxed_in": "r²SCAN+rVV10", "starting_structure": "a measured one from the Crystallography Open Database"}, "ground_state": {"method": "r²SCAN+rVV10", "program": "dft", "energy_above_hull_meV_per_atom": 49, "magnetic_order": "none"}, "notes_on_the_results": {"notes": ["The Born charges, as means over directions and each element's atoms, are 0.37 for Si and −0.37 for H.", "The remaining notes are on the crystal's structure and ground state.", "Its volume ends 6% smaller and its cell's c ends 8% shorter than in the measured structure from which it began. The calculation leaves out thermal and zero-point expansion."]}, "run_times": {"this_property": ["r²SCAN+rVV10 finite-difference Γ-point phonons with their ground state (4 atoms, 288 k-points): 7 s on 16 vCPUs (AMD EPYC).", "r²SCAN DFPT permittivity and Born charges with their ground state (4 atoms, 288 k-points, 972-point k-mesh for the density and further k-points of its own for the field's response): 18 s on 4 vCPUs (AMD EPYC).", "Together these used 3.1 vCPU-minutes."]}}